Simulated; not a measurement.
{"formula": "CaF2", "space_group": "Fm-3m", "property": "barrier to an ion's migration", "of": {"ion": "Ca", "charge": 2, "mechanism": "interstitial", "path": "the easiest"}, "method": {"name": "r²SCAN in a supercell, on paths from nudged elastic bands in the learned potential PET-MAD", "program": "The DFT code, with UPET 0.3.1 and ASE 3.30 for the paths", "known_error": "For insulators' own interstitials we have compared only four barriers with measurements, and plain r²SCAN was 0.2 to 0.4 eV too low for F in three fluorites, and 0.06 for Ag in AgBr; the highest of those barriers is about 1.0 eV."}, "notes": ["The barrier is the least energy, above the lowest form of one isolated interstitial, at which the hops that were found join into an endless path. The energy to make the interstitial, its binding to other defects, and zero-point motion are left out.", "The supercell has 48 atoms and repeats every 9.4 Å, with the crystal's lattice held. The interstitial is made by adding Ca²⁺, against a uniform background charge, so no polaron goes with it.", "The potential's own values and the hops' lengths come from structures that the learned potential PET-MAD relaxed and DFT didn't. The potential was trained on r²SCAN, and has no notion of charge.", "The ions may move in turn, so at the saddle the one that moves farthest needn't be in the bottleneck.", "Within one search, any second potential only recalculates the energies, with no atom moved, and its figures aren't given here.", "Fixed settings of the search for hops, unless a run says otherwise: BFGS relaxes the defect's forms to 0.015 eV/Å or for 150 steps, whichever comes first. A band starts with 5 to 9 images between its ends, and has springs of 1 eV/Å² and the improved tangent. FIRE moves it to 0.3 eV/Å or for 25 steps, and then, with its top image climbing and looser limits for the others, to 0.04 eV/Å or for 80 steps. A band that passes a resting place is split there. A top image that hasn't settled is then moved on its own, by BFGS. A hop is given up if its ends relax to other places, if over 0.12 eV/Å is left on its top image, or if an atom jumps over 2.2 Å between images. In a larger cell BFGS relaxes each form and saddle to 0.01 eV/Å or for 110 steps, with a saddle kept from moving along its band. Any band still running 120 minutes into the search is stopped, and so is any relaxation at 180 minutes.", "Fixed settings of DFT's correction of a hop: it takes up to 10 quasi-Newton steps, which start from the potential's force constants and move no atom over 0.2 Å. They end once the next is predicted to change the energy by under 0.02 eV, or 0.06 after the last that is allowed, and that change is added. A saddle whose first forces reach 0.15 eV/Å (rms) is also tested by a step off it.", "The remaining notes are on the crystal's structure and ground state.", "The gap of a halide in r²SCAN is typically 25 to 35% too narrow, by our tests."], "caution": "Some of these results are doubtful; see the notes after them.", "structure": {"cell": {"a": 5.439}, "sites": [["Ca", "4a", 0, 0, 0], ["F", "8c", 0.25, 0.25, 0.25]], "relaxed_in": "r²SCAN", "starting_structure": "a measured one from the Crystallography Open Database"}, "values": {"barrier_eV": 2.46, "path_crosses_the_crystal": "in all three directions", "hops_calculated_in_DFT": [{"between": "two like interstitial sites", "atoms_move_by_Å": [2.72, 2.72], "saddle_above_the_lowest_form_eV": 2.46}, {"between": "two like interstitial sites", "atoms_move_by_Å": [2.72, 2.72], "saddle_above_the_lowest_form_eV": 2.83}], "neighbours_of_the_ion_that_moves_farthest": {"at_the_limiting_saddle": "4 F at 2.13 Å, 4 more F at 2.81 Å and 5 Ca at 3.03 to 3.50 Å", "nearest_other_atom_there": "F at 3.87 Å", "nearest_F_there_had_they_not_moved": "1.99 Å"}, "by_the_learned_potential_alone": {"barrier_without_size_correction_eV": null, "energies_along_the_limiting_hop_without_size_correction_eV": [0.0, 0.71, 1.94, 2.49, 2.44, 2.49, 1.89, 0.66, 0.0], "limiting_hop_bows_by_Å": 0.0}}, "ground_state": {"method": "r²SCAN", "program": "dft", "energy_above_hull_meV_per_atom": 0, "magnetic_order": "none"}, "notes_on_the_results": {"notes": ["As the potential relaxes it in this supercell, without DFT, the interstitial is at (0.00, 0.00, 0.50), with 8 F at 2.27 Å and 6 Ca at 2.96 Å.", "For the interstitial, DFT's energy is that of a structure which the potential relaxed and DFT didn't, since DFT's forces on it were already small.", "The barrier isn't corrected for the strain between the defect and its periodic copies, which is often worth 0.1 eV. The potential's correction, from a cell of 192 atoms (15.4 Å), wasn't applied, since its energies, on structures that it relaxed and DFT didn't, shift there against each other by up to 0.46 eV, which is more than strain would explain, so the cell's size may matter more than usual. By a sum over point charges, the charge's interaction with its copies makes the barrier too high by about 1.4 eV divided by the static permittivity, which wasn't calculated.", "In the potential, and before any correction for the cell's size, the limiting hop has a resting place on the way, 0.05 eV below the saddle.", "On the potential's interstitial and saddle, r²SCAN found forces of 0.07 eV/Å (rms). Relaxing the saddle in r²SCAN moved atoms by up to 0.10 Å. That took 1 step for the saddle.", "The potential's own barrier has no value, since the top of a hop that may decide the barrier changes from 2.49 to 2.03 eV between supercells of 48 and 192 atoms. Taken as they stand, its energies give 2.49 eV in this supercell.", "The search follows a limited number of forms and hops, and can miss a lower path. Of 4 candidate hops, all were followed to a saddle, and 1 of those proved to be several hops in a row.", "The remaining notes are on the crystal's structure and ground state.", "Only estimates put some other structures of this formula higher, so one may still be lower. They rest partly on a stored DFT result in the DFT code's r²SCAN+rVV10, shifted by a fit to the scale of the DFT code's r²SCAN, and partly on a structure that a learned potential relaxed, and DFT didn't."]}, "run_times": {"this_property": ["The learned potential PET-MAD, relaxations and nudged elastic bands for an interstitial's hops (49 atoms, at least 4 paths, minima and saddles relaxed again with 193 atoms): 8.0 min on 16 vCPUs (AMD EPYC).", "The learned potential PET-MAD, finite-difference Hessian to precondition DFT's steps, 3 runs (49 atoms): 52 to 74 s each on 4 vCPUs (AMD EPYC), summing to 3.3 min.", "r²SCAN single point, 5 runs (49 atoms, 1 k-point, charged cell): 10 to 37 s each on 4 vCPUs (Intel Xeon), summing to 81 s.", "Together these used 2.4 vCPU-hours."]}}